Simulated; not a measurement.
{"formula": "Zn2Te3O8", "space_group": "C2/c", "property": "electric field gradients and quadrupole couplings", "method": {"name": "r²SCAN", "program": "dft", "known_error": "In our tests on 74 crystals, 83 quadrupole couplings of various elements lay typically 10% from the measured ones, and within 25% four times in five, though small ones can be far off."}, "notes": ["The gradients are for atoms at rest. Vzz is the tensor's principal value of largest size. A coupling is the size of eQVzz/h, for the isotope's tabulated quadrupole moment Q (Stone, IAEA, INDC(NDS)-0833, 2021). A site's number counts its element's sites in the structure's order.", "Spin–orbit coupling is left out, which can move the gradients at and beside Te. In our tests it moved some heavy elements' by next to nothing, and Bi's in Bi₂Se₃ by over half.", "The remaining notes are on the crystal's structure and ground state.", "The gap in r²SCAN is typically 20 to 30% too narrow, by our tests."], "caution": "Some of these results are doubtful; see the notes after them.", "structure": {"cell": {"a": 12.696, "b": 5.192, "c": 11.833, "beta": 99.71}, "sites": [["Zn", "8f", 0.2275, 0.2197, 0.3427], ["Te", "4e", 0, 0.8664, 0.25], ["Te", "8f", 0.1368, 0.2035, 0.0534], ["O", "8f", 0.0815, 0.0908, 0.3545], ["O", "8f", 0.1133, 0.1037, 0.6411], ["O", "8f", 0.1971, 0.388, 0.1863], ["O", "8f", 0.2355, 0.5179, 0.4624]], "relaxed_in": "r²SCAN", "starting_structure": "a measured one from the Crystallography Open Database"}, "values": {"sites": {"Zn": {"Vzz_1e21_V_per_m2": 2.79, "asymmetry": 0.59, "Vzz_axis": "at 86° to its shortest bond (to O)", "isotope": "67Zn", "quadrupole_coupling_size_MHz": 8.23, "highest_NQR_line_MHz": 2.33}, "Te1": {"Vzz_1e21_V_per_m2": -53.0, "asymmetry": 0.68}, "Te2": {"Vzz_1e21_V_per_m2": -50.3, "asymmetry": 0.23}, "O1": {"Vzz_1e21_V_per_m2": 11.7, "asymmetry": 0.05, "isotope": "17O", "quadrupole_coupling_size_MHz": 7.23, "highest_NQR_line_MHz": 2.17}, "O2": {"Vzz_1e21_V_per_m2": 9.24, "asymmetry": 0.81, "isotope": "17O", "quadrupole_coupling_size_MHz": 5.72, "highest_NQR_line_MHz": 1.56}, "O3": {"Vzz_1e21_V_per_m2": 10.3, "asymmetry": 0.69, "isotope": "17O", "quadrupole_coupling_size_MHz": 6.39, "highest_NQR_line_MHz": 1.78}, "O4": {"Vzz_1e21_V_per_m2": 9.75, "asymmetry": 0.71, "isotope": "17O", "quadrupole_coupling_size_MHz": 6.04, "highest_NQR_line_MHz": 1.67}}}, "ground_state": {"method": "r²SCAN", "program": "dft", "energy_above_hull_meV_per_atom": 0, "magnetic_order": "none"}, "notes_on_the_results": {"notes": ["Where the asymmetry is near 1, Vzz's sign and axis say little."]}, "run_times": {"this_property": ["r²SCAN single point with electric field gradients (26 atoms, 98 k-points): 11 s on 16 vCPUs (AMD EPYC)."]}}